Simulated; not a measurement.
{"series": "Permittivity and gap: perovskite LaMO₃, as a (001) film at −2% biaxial strain", "what_changes": "M", "about": "These values are gathered from the members' own records, and the series may have further members that aren't given here. A pair of members is compared in the methods that have both. The methods disagree on it if two put it in opposite orders, each by more than any stated margin, and it's otherwise too close to tell if one is within that margin. Signs are counted likewise. A percentage is null where the mean size is within the margin. Agreement between methods doesn't show that they're right.", "quantities": [{"quantity": "1000 over the static permittivity normal to the film", "methods_and_checks": ["DFT in VASP at 0 K, in small ordered cells, from structures that the learned potential PET-MAD proposed. Each functional has its own relaxations. A ferroelectric cell's permittivity is that of one frozen domain. So a dopant or strain that makes it more polar can lower it here, and yet raise it at room temperature, by bringing the Curie point nearer. No such permittivity has a check against measurements. Of the checks against measurements that bear on such cells, r²SCAN+rVV10 passed 2 and missed 1, as the members' records say."], "members": [{"member": "Al", "r²SCAN+rVV10": 35.2, "PBEsol": 35.1, "LDA": 37.6}, {"member": "Lu", "r²SCAN+rVV10": 32.0, "PBEsol": 30.3, "LDA": 32.1}, {"member": "Sc", "r²SCAN+rVV10": 31.2, "PBEsol": 29.3, "LDA": 31.1}], "agreement": {"margin": 0.5, "all methods": {"on_each_member's_sign": {"agree": 3, "disagree": 0}, "on_each_pair's_order": {"agree": 3, "disagree": 0}}, "PBEsol against r²SCAN+rVV10": {"on_each_member's_sign": {"agree": 3, "disagree": 0}, "on_each_pair's_order": {"agree": 3, "disagree": 0}, "mean_difference": -1.23, "mean_absolute_difference_as_percent_of_the_mean_size": 3.8, "mean_absolute_difference_in_changes_between_members_as_percent_of_their_mean_size": 45.0}, "LDA against r²SCAN+rVV10": {"on_each_member's_sign": {"agree": 3, "disagree": 0}, "on_each_pair's_order": {"agree": 3, "disagree": 0}, "mean_difference": 0.8, "mean_absolute_difference_as_percent_of_the_mean_size": 2.6, "mean_absolute_difference_in_changes_between_members_as_percent_of_their_mean_size": 62.5}}}, {"quantity": "1000 over the mean static permittivity", "methods_and_checks": ["DFT in VASP at 0 K, in small ordered cells, from structures that the learned potential PET-MAD proposed. Each functional has its own relaxations. A ferroelectric cell's permittivity is that of one frozen domain. So a dopant or strain that makes it more polar can lower it here, and yet raise it at room temperature, by bringing the Curie point nearer. No such permittivity has a check against measurements. Of the checks against measurements that bear on such cells, r²SCAN+rVV10 passed 2 and missed 1, as the members' records say."], "members": [{"member": "Al", "r²SCAN+rVV10": 42.0, "PBEsol": 40.8, "LDA": 43.5}, {"member": "Lu", "r²SCAN+rVV10": 35.6, "PBEsol": 32.5, "LDA": 34.3}, {"member": "Sc", "r²SCAN+rVV10": 35.9, "PBEsol": 33.8, "LDA": 35.5}], "agreement": {"margin": 0.5, "all methods": {"on_each_member's_sign": {"agree": 3, "disagree": 0}, "on_each_pair's_order": {"agree": 2, "disagree": 0, "too_close_to_tell": 1}}, "PBEsol against r²SCAN+rVV10": {"on_each_member's_sign": {"agree": 3, "disagree": 0}, "on_each_pair's_order": {"agree": 2, "disagree": 0, "too_close_to_tell": 1}, "mean_difference": -2.13, "mean_absolute_difference_as_percent_of_the_mean_size": 5.6, "mean_absolute_difference_in_changes_between_members_as_percent_of_their_mean_size": 29.7}, "LDA against r²SCAN+rVV10": {"on_each_member's_sign": {"agree": 3, "disagree": 0}, "on_each_pair's_order": {"agree": 2, "disagree": 0, "too_close_to_tell": 1}, "mean_difference": -0.0667, "mean_absolute_difference_as_percent_of_the_mean_size": 2.8, "mean_absolute_difference_in_changes_between_members_as_percent_of_their_mean_size": 43.8}}}, {"quantity": "the permittivity between fields of ±1 MV/cm normal to the film", "methods_and_checks": ["DFT in VASP at 0 K, in small ordered cells, from structures that the learned potential PET-MAD proposed. Each functional has its own relaxations. For such cells it has no check against measurements."], "members": [{"member": "Al", "r²SCAN+rVV10": 28.5, "PBEsol": 28.5, "LDA": 26.7}, {"member": "Lu", "r²SCAN+rVV10": 31.6, "PBEsol": 33.1, "LDA": 31.4}, {"member": "Sc", "r²SCAN+rVV10": 32.0, "PBEsol": 34.2, "LDA": 32.3}], "agreement": {"margin": 1.0, "all methods": {"on_each_member's_sign": {"agree": 3, "disagree": 0}, "on_each_pair's_order": {"agree": 2, "disagree": 0, "too_close_to_tell": 1}}, "PBEsol against r²SCAN+rVV10": {"on_each_member's_sign": {"agree": 3, "disagree": 0}, "on_each_pair's_order": {"agree": 2, "disagree": 0, "too_close_to_tell": 1}, "mean_difference": 1.23, "mean_absolute_difference_as_percent_of_the_mean_size": 4.0, "mean_absolute_difference_in_changes_between_members_as_percent_of_their_mean_size": 62.9}, "LDA against r²SCAN+rVV10": {"on_each_member's_sign": {"agree": 3, "disagree": 0}, "on_each_pair's_order": {"agree": 2, "disagree": 0, "too_close_to_tell": 1}, "mean_difference": -0.567, "mean_absolute_difference_as_percent_of_the_mean_size": 2.5, "mean_absolute_difference_in_changes_between_members_as_percent_of_their_mean_size": 60.0}}}, {"quantity": "the gap, in eV", "methods_and_checks": ["DFT in VASP at 0 K, in small ordered cells, from structures that the learned potential PET-MAD proposed. Each functional has its own relaxations, but for the hybrids and any G₀W₀, which are on the r²SCAN+rVV10 structures. Of the checks against measurements that bear on such cells, HSE06 passed 1 and missed none, as the members' records say."], "members": [{"member": "Al", "r²SCAN+rVV10": 3.66, "PBEsol": 3.15, "LDA": 3.16, "HSE06": 4.6, "dielectric-dependent hybrid": 4.99}, {"member": "Lu", "r²SCAN+rVV10": 5.12, "PBEsol": 4.51, "LDA": 4.45, "HSE06": 6.53, "dielectric-dependent hybrid": 6.91}, {"member": "Sc", "r²SCAN+rVV10": 4.51, "PBEsol": 3.92, "LDA": 3.89, "HSE06": 5.87, "dielectric-dependent hybrid": 6.05}], "agreement": {"margin": 0.02, "all methods": {"on_each_member's_sign": {"agree": 3, "disagree": 0}, "on_each_pair's_order": {"agree": 3, "disagree": 0}}, "PBEsol against r²SCAN+rVV10": {"on_each_member's_sign": {"agree": 3, "disagree": 0}, "on_each_pair's_order": {"agree": 3, "disagree": 0}, "mean_difference": -0.57, "mean_absolute_difference_as_percent_of_the_mean_size": 12.9, "mean_absolute_difference_in_changes_between_members_as_percent_of_their_mean_size": 6.8}, "LDA against r²SCAN+rVV10": {"on_each_member's_sign": {"agree": 3, "disagree": 0}, "on_each_pair's_order": {"agree": 3, "disagree": 0}, "mean_difference": -0.597, "mean_absolute_difference_as_percent_of_the_mean_size": 13.5, "mean_absolute_difference_in_changes_between_members_as_percent_of_their_mean_size": 11.6}, "HSE06 against r²SCAN+rVV10": {"on_each_member's_sign": {"agree": 3, "disagree": 0}, "on_each_pair's_order": {"agree": 3, "disagree": 0}, "mean_difference": 1.24, "mean_absolute_difference_as_percent_of_the_mean_size": 27.9, "mean_absolute_difference_in_changes_between_members_as_percent_of_their_mean_size": 32.2}, "dielectric-dependent hybrid against r²SCAN+rVV10": {"on_each_member's_sign": {"agree": 3, "disagree": 0}, "on_each_pair's_order": {"agree": 3, "disagree": 0}, "mean_difference": 1.55, "mean_absolute_difference_as_percent_of_the_mean_size": 35.1, "mean_absolute_difference_in_changes_between_members_as_percent_of_their_mean_size": 31.5}}}]}